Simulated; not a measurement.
{"formula": "Mn2SnS6", "space_group": "C2/m", "property": "one free layer's structure and bands, and the energy to peel it off the crystal", "method": {"name": "r²SCAN+rVV10, with HSE06 for the gap that is marked so", "program": "dft", "known_error": "Layers with moments or a Hubbard U are all but untested against measurement, and in our tests of r²SCAN+rVV10 on others its exfoliation energies lay within the wide scatter of measurements for three crystals and 35% under the one measurement for a fourth, the gaps of 11 monolayers were on average a fifth narrower than tunnelling spectra give on a substrate (which itself narrows them), and the ionisation energies of three dichalcogenides were within 0.15 eV of the usual values on a substrate, so that with the narrow gaps their affinities came out 0.4 to 0.6 eV too large, while wide-gap BN's ionisation energy was 1.5 eV too small. Those tests were all without HSE06."}, "notes": ["Those differ slightly, which adds to the error of any difference between the runs, and can by itself fail a check.", "The gap is called direct or indirect in the zone of the layer's magnetic cell.", "Here k is in the reciprocal vectors of the layer's cell.", "The layer's other figures leave out spin–orbit coupling.", "The free layer keeps the order of spins that it has within the crystal, and no other was tried.", "The shortest contact between the crystal's layers is S–S.", "The layer was relaxed with about 14 Å of vacuum between its images, keeping its symmetry, and wasn't tested for distortions or unstable vibrations. Its cell is converged to about 0.3% by its stress, with any steps made between relaxations in fixed cells.", "The space group and the ground state are the bulk crystal's, as are the sizes of the errors in the later notes, though their warnings about the method hold for the layer too.", "The remaining notes are on the crystal's structure and ground state.", "Without a U, the gap in r²SCAN+rVV10 of a compound with moments on an open d shell can be several times too narrow.", "r²SCAN+rVV10 can choose the wrong magnetic order, or give one to a crystal that really has none."], "caution": "Some of these results are doubtful; see the notes after them.", "structure": {"free_layer": {"layer_group_in_its_standard_setting": "c2/m11", "cell": {"a": 3.471, "b": 17.964, "gamma": 90.0}, "columns": ["element", "x", "y", "height_Å", "moment_within_its_sphere_μB"], "atoms": [["Mn", 0.0, 0.1693, -0.021, 3.04], ["Mn", 0.5, 0.6693, -0.021, -3.04], ["Mn", 0.0, 0.8307, 0.021, -3.04], ["Mn", 0.5, 0.3307, 0.021, 3.04], ["Sn", 0.0, 0.5, 0.0, 0.0], ["Sn", 0.5, 0.0, 0.0, 0.0], ["S", 0.0, 0.9359, -1.428, 0.03], ["S", 0.5, 0.4359, -1.428, -0.03], ["S", 0.0, 0.6201, -1.375, 0.08], ["S", 0.5, 0.1201, -1.375, -0.08], ["S", 0.0, 0.2783, -1.266, -0.14], ["S", 0.5, 0.7783, -1.266, 0.14], ["S", 0.0, 0.7217, 1.266, 0.14], ["S", 0.5, 0.2217, 1.266, -0.14], ["S", 0.0, 0.3799, 1.375, -0.08], ["S", 0.5, 0.8799, 1.375, 0.08], ["S", 0.0, 0.0641, 1.428, -0.03], ["S", 0.5, 0.5641, 1.428, 0.03]], "relaxed_in": "r²SCAN+rVV10"}, "bulk_crystal": {"cell": {"a": 13.09, "b": 3.481, "c": 8.176, "beta": 105.53}, "sites": [["Mn", "4i", 0.3286, 0, 0.6633], ["Sn", "2a", 0, 0, 0], ["S", "4i", 0.1499, 0, 0.5193], ["S", "4i", 0.1981, 0, 0.1547], ["S", "4i", 0.5156, 0, 0.784]], "relaxed_in": "r²SCAN+rVV10", "starting_structure": "a calculated one from the Alexandria database"}}, "values": {"exfoliation_energy_meV_per_Å2": 18.2, "exfoliation_energy_meV_per_atom": 63, "layer_band_gap_eV": 1.08, "layer_gap_is_direct": null, "layer_least_direct_gap_eV": 1.16, "layer_least_direct_gap_at": "Γ", "layer_band_gap_hse06_eV": 1.31, "layer_band_gap_with_spin_orbit_eV": 1.07, "layer_ionisation_energy_eV": 6.47, "layer_electron_affinity_eV": 5.39, "layer_magnetic_order": "antiferromagnetic", "layer_thickness_between_outermost_nuclei_Å": 2.86, "layer_strain_when_freed_percent": {"least": -0.3, "greatest": -0.2}, "layer_spacing_in_the_crystal_Å": 5.73, "shortest_contact_between_layers_Å": 3.58}, "ground_state": {"method": "r²SCAN+rVV10", "program": "dft", "energy_above_hull_meV_per_atom": 28, "magnetic_order": "antiferromagnetic"}, "notes_on_the_results": {"notes": ["The layer's gap comes out indirect, with its valence top at Γ and its conduction bottom at a point near k = (0.23, 0.07), but by under 0.1 eV, too little for the method to settle.", "In HSE06, by the DFT code, at the same positions and without spin–orbit coupling, the layer's gap is 1.31 eV. The crystal's gap in HSE06 is 1.00 eV.", "In the DFT code's r²SCAN+rVV10, the layer's gap is 1.07 eV with spin–orbit coupling and 1.08 eV without. The run with the coupling was started with the spins along the layer's normal.", "The cell given is the layer's magnetic one, with 2 times the area of its chemical cell.", "The remaining notes are on the crystal's structure and ground state.", "The crystal's relaxation moved far from the starting structure."]}, "run_times": {"this_property": ["r²SCAN+rVV10 single point, 10 runs (18 atoms, spin-polarised): from 12 s (14 k-points, cell with vacuum) to 21 s (126 k-points) on 16 vCPUs (AMD EPYC), summing to 2.6 min.", "r²SCAN+rVV10 relaxation in a fixed cell, 4 runs (18 atoms, 18 k-points, spin-polarised, cell with vacuum, 4 steps): 12 to 21 s each on 16 vCPUs (AMD EPYC), summing to 68 s.", "r²SCAN+rVV10 single point with band energies, 7 runs (18 atoms, spin-polarised): from 16 s (6 k-points, bands at 13 k-points) to 40 s (14 k-points, bands at 40 k-points, cell with vacuum) on 16 vCPUs (AMD EPYC), summing to 3.5 min.", "HSE06 single point with band energies (18 atoms, 6 k-points, bands at 2 k-points, spin-polarised): 41 s on 32 vCPUs (AMD EPYC).", "HSE06 single point with band energies (18 atoms, 24 k-points, bands at 6 k-points, spin-polarised): 62 s on 16 vCPUs (AMD EPYC).", "PBEsol+U single point, 7 runs (18 atoms, spin-polarised): from 6 s (12 k-points) to 16 s (5 k-points, cell with vacuum) on 4 vCPUs (AMD EPYC), summing to 74 s.", "HSE06 single point (18 atoms, 6 k-points, spin-polarised): 4.7 min on 32 vCPUs (AMD EPYC).", "PBEsol+U search for the lowest filling of the orbitals (18 atoms, 12 k-points, spin-polarised, light settings): 8 s on 4 vCPUs (AMD EPYC).", "HSE06 single point with band energies (18 atoms, 24 k-points, bands at 6 k-points, spin-polarised): 7.1 min on 16 vCPUs (AMD EPYC).", "r²SCAN+rVV10+SOC single point with band energies (18 atoms, 6 k-points, bands at 13 k-points): 3.9 min on 16 vCPUs (AMD EPYC).", "Together these used 8.1 vCPU-hours."]}}